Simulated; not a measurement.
{"formula": "V6IrSi", "space_group": "Pm-3", "property": "optical response and colour of a metal", "method": {"name": "r²SCAN", "program": "dft", "known_error": "In our tests on 21 metals, its reflectance near 633 nm missed the measured one by 4 percentage points in the median, but by 19 to 28 in copper, TiN and AuAl₂, and in an earlier test by 38 in VN."}, "notes": ["The spectrum is that of independent particles, without local fields or spin–orbit coupling. The free electrons' damping isn't calculated, but taken as 0.1 eV. The transitions between bands are smeared by 0.1 eV, and their lifetimes, which would smooth peaks and dips, are left out.", "A reflectance is a flat surface's at normal incidence, and the colour is that of its mirror reflection in daylight. They and ε are means over polarisations. The film is free-standing and has that mean ε, and the sunlight is AM1.5G. The sphere is far smaller than the wavelength, and a value for a range is a mean over photon energy.", "The lowest plasmon is taken as the first energy at which ε₁ rises through zero with an ε₂ under 2, or under 5 if that zero is sharp. The strongest peak of energy loss can lie far higher. Over 8 eV ε₁ often grazes zero, so the plasmon can be many eV wide, and another zero could have counted. Its energy hasn't been tested against measurement."], "values": {"unscreened_plasma_energy_of_free_electrons_eV": 3.12, "lowest_plasmon_eV": 17.65, "interband_onset_eV": null, "reflectance_percent": {"450 nm": 63, "550 nm": 63, "633 nm": 67, "650 nm": 68}, "permittivity_at_633_nm": {"ε1": -8.8, "ε2": 34}, "interband_ε2": {"0.5 eV": 101, "0.75 eV": 49, "1 eV": 53, "1.25 eV": 58, "1.5 eV": 56, "2 eV": 33, "3 eV": 18, "5 eV": 11}, "plasmonic_quality_−ε1/ε2_at_633_nm": 0.26, "colour_CIELAB": {"L*": 84, "a*": 0, "b*": 1, "C*": 2}, "sunlight_absorbed_by_an_opaque_piece_percent": 34, "daylight_through_a_10_nm_film_percent": 13, "absorption_of_a_small_sphere_in_water_um2_per_um3": {"400 to 700 nm": 10, "700 to 1350 nm": 2.6}, "mean_interband_ε2_from_800_to_2500_nm": 59}, "structure": {"cell": {"a": 4.72}, "sites": [["V", "6f", 0.2509, 0, 0.5], ["Ir", "1a", 0, 0, 0], ["Si", "1b", 0.5, 0.5, 0.5]], "relaxed_in": "r²SCAN", "starting_structure": "a calculated one, made by putting other elements into a structure from the Materials Project or the Crystallography Open Database and relaxing it with the learned potential PET-OMat"}, "ground_state": {"method": "r²SCAN", "program": "dft", "energy_above_hull_meV_per_atom": 19, "magnetic_order": "none"}, "notes_on_the_results": {"notes": ["The mean ε₁ first rises through zero at 0.75 eV, but with an ε₂ of 52 that is too damped to count as a plasmon. The lowest zero that is sharp, or has little loss, is the plasmon at 17.65 eV.", "The mean ε₂ of the transitions between bands is already over 1 at 0.3 eV, the lowest energy that is looked at, so no onset is given. A clear window, in which it stays under 1 just above the plasmon, is looked for only where the plasmon lies under 5 eV.", "The absorption of a small sphere of it in water has no strong, clear peak between 0.5 and 5 eV, but rises to 48 μm² per μm³ by 5 eV. The sphere's plasmon needs ε₁ near −3.5 and a small ε₂."]}, "run_times": {"this_property": ["r²SCAN single point with independent-particle optics (8 atoms, 9×9×9 k-mesh, 119 bands, k·p interpolation between the k-points): 45 s on 4 vCPUs (AMD EPYC)."]}}